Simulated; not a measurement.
{"formula": "CuSnSbO6", "space_group": "P4_2nm", "property": "magnetic ordering temperature, exchange couplings and magnons", "method": {"name": "r²SCAN linear response, with a classical Monte Carlo", "program": "The DFT code and UppASD 6.0.2", "known_error": "On insulators it came within a fifth of the measured ordering temperature for 10 of 16 in our first test, but within a quarter for only 3 of 11 in a second, where it gave 0.5 to 5 times the measured one."}, "notes": ["These values belong to the calculated collinear order, which may well not be the real one, and another order would have others.", "The spins are turned slightly, with all the electrons free to relax, and the energy is mapped on E = −Σ J e·e over pairs of unit vectors, so a positive J favours parallel spins.", "The response is on a k-mesh of 72 points, with 372 empty bands and a smearing of 0.05 eV.", "The model leaves out anisotropy, which can hold a collinear order against a small gain.", "The Curie–Weiss temperature is much rougher than an ordering temperature, and can have the wrong sign where couplings compete.", "A coupling's neighbours are the number of such pairs that an atom of its first site has, on average.", "With the same couplings, quantum spins S would have mean-field and Curie–Weiss temperatures (S + 1)/S times as large as these classical ones.", "On Cu, r²SCAN's magnons are probably too high, as Sr₂CuO₂Cl₂'s are by over half.", "An element's sites are numbered as they come in the structure.", "The values leave out spin–orbit coupling.", "The remaining notes are on the crystal's structure and ground state.", "r²SCAN can choose the wrong magnetic order, or give one to a crystal that really has none."], "caution": "Some of these results are doubtful; see the notes after them.", "structure": {"cell": {"a": 4.648, "c": 9.3}, "sites": [["Cu", "2a", 0, 0, 0], ["Sn", "2a", 0, 0, 0.3324], ["Sb", "2a", 0, 0, 0.6663], ["O", "4c", 0.1881, 0.1881, 0.8325], ["O", "4c", 0.1974, 0.1974, 0.5044], ["O", "4c", 0.1969, 0.1969, 0.1627]], "relaxed_in": "r²SCAN", "starting_structure": "a calculated one from the Alexandria database"}, "values": {"neel_temperature_K": null, "mean_field_temperature_K": null, "curie_weiss_temperature_K": -77, "model_keeps_the_order": false, "magnon_bandwidth_meV": null, "mean_spins_with_what_they_induce_μB": {"Cu": 1.91}, "chief_couplings": [{"pair": "Cu–Cu", "distance_Å": 4.65, "neighbours": 4, "spins": "half opposed", "J_meV": 0.21}, {"pair": "Cu–Cu", "distance_Å": 5.69, "neighbours": 8, "spins": "half opposed", "J_meV": 2.0}, {"pair": "Cu–Cu", "distance_Å": 6.57, "neighbours": 2, "spins": "opposed", "J_meV": -18.0}, {"pair": "Cu–Cu", "distance_Å": 6.57, "neighbours": 2, "spins": "opposed", "J_meV": 0.1}]}, "ground_state": {"method": "r²SCAN", "program": "dft", "energy_above_hull_meV_per_atom": 28, "magnetic_order": "antiferromagnetic"}, "notes_on_the_results": {"notes": ["In this calculation it is an insulator. The moments on O1 (0.13 μB) and O3 (0.13 μB) count as induced, and not as spins.", "All of one atom's couplings add up to: Cu +35.9 meV. In such a sum each counts as positive where it favours this order. The model fades them out between 7 and 14 Å, and each sum is of the faded ones, though the chief couplings are given whole. In the model, parallel spins lie 28 meV per spin above this order, with the structure held.", "Cooled in UppASD, the model ends in a spiral or canted state, 0.56 meV per spin below this order. That gain is 3.1% of the cooled state's energy. In that state the Cu–Cu pairs at 5.69 Å that are opposed in this order have a mean cosine of +0.10, and the Cu–Cu pairs at 6.57 Å that are opposed in this order have a mean cosine of 0.00.", "In a classical Monte Carlo (UppASD) the cooled state orders at 18 K, against 142 K in mean field. Since that state isn't the collinear order that was calculated, neither of its temperatures is given as a value. Couplings from small turns may not hold so far from the calculated order, so they suggest only that turning some spins would lower it. Its layers or chains are hardly coupled, or their couplings cancel, and a lone layer or chain of such spins never quite orders. So the Monte Carlo's figure is only an estimate: the temperature at which the order spreads across the finite sample that was simulated, or across one of its layers. Whether and where the real crystal orders would depend on its anisotropy and on quantum fluctuations, which are left out.", "The remaining notes are on the crystal's structure and ground state.", "Without a U, the gap in r²SCAN of a compound with moments on an open d shell can be several times too narrow."]}, "run_times": {"this_property": ["r²SCAN single point (36 atoms, 32 k-points, spin-polarised, light settings): 38 s on 16 vCPUs (AMD EPYC).", "r²SCAN single point with exchange couplings (36 atoms, 72 k-points, spin-polarised): 42 min on 16 vCPUs (AMD EPYC).", "UppASD, classical Heisenberg Monte Carlo temperature scan with the model's ground state (4 spins and 236 couplings per cell, supercells of some thousands of spins): 61 s on 16 vCPUs (AMD EPYC).", "Together these used 12 vCPU-hours."]}}